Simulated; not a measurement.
{"material": "amorphous Al₀.₆Sc₀.₄O₁.₂₉N₀.₁₄ on monolayer WS₂", "family": "amorphous insulators on monolayer channels", "design": {"channel": "WS2", "host": "Al", "guest": "Sc", "share": 0.4, "nitrogen": 0.1}, "what": "one cell of amorphous Al₀.₆Sc₀.₄O₁.₂₉N₀.₁₄", "formula": "Al29Sc20N7O63", "method": "Quenched from the melt with the learned potential PET-MAD, which also gave the vibrations, and relaxed with its cell in r²SCAN (our DFT code). The gap with vibrations is from one snapshot, so its difference from the gap at rest is noisy. A gap is at Γ. It passes over one filled level for every 20 anions, and up to as many empty ones that are spread over fewer than ten atoms. Our DFT code is version 0.2.0, and VASP is version 6.6.1, in our patched build r10. PET-MAD gives forces in two ways, as the gradient of its energy and by a quicker direct prediction, which needn't agree with it. This cell was quenched with the gradient, and the glasses in the method's own check against measurements with the direct forces. The optical permittivity is from r²SCAN in VASP.", "check_against_measurements": {"summary": "This method failed its check, against 20 barriers for holes by photoemission on MoS₂ and WS₂ of one or more layers. A change of insulator was 1.31 eV off (root mean square), where 0.5 was allowed and predicting no change gives 1.28. The values were 1.0 eV off, and the worst, one each of TiO₂ and ZnO, 2.5 eV. Three changes of channel on silica were 0.95 eV off, against 0.57. Six conduction edges by internal photoemission were from 0.4 eV too low to 1.4 eV too high. These figures are from before hydrogen was tethered to the anions in the melt. The channel's gap, which the barrier for electrons subtracts, is unchecked, as are the density, the permittivity and the bonds.", "properties": {}}, "caveats": ["By our own rule, a cell is partly crystallised if its cations' strongest Bragg peak is over half a perfect crystal's. Glassy ones have 0.15 to 0.4 of it, and some lie between.", "The hybrid's gaps of these glasses can miss those of real films by about 2 eV either way. Silica's is 9.9 eV against a measured 8.9 (Afanas'ev and Stesmans, 2000)."], "quench_ps": 13.8, "partly_crystallised": false, "density_g_cm3": 3.251, "optical_permittivity_zz": 3.466, "gap_ev": {"r2scan": 4.036, "hse06": 5.012, "dielectric_dependent_pbe0": 6.105, "dielectric_dependent_pbe0_with_vibrations": 5.673}, "cations": {"Al": {"anions_around": 4.241, "median_bond_angstrom": 1.8}, "Sc": {"anions_around": 5.6, "median_bond_angstrom": 2.119}}, "largest_force_left_ev_angstrom": 0.038, "structure_from_learned_potential": {"lattice_angstrom": [[11.302, 0.0, 0.0], [0.0, 11.302, 0.0], [0.0, 0.0, 11.302]], "sites_fractional": [["O", 0.3735, 0.2029, 0.8397], ["Al", 0.9551, 0.859, 0.8504], ["O", 0.4109, 0.2651, 0.2984], ["O", 0.2468, 0.6338, 0.4325], ["Al", 0.0936, 0.0632, 0.9656], ["O", 0.1114, 0.1604, 0.4711], ["Al", 0.394, 0.3205, 0.9491], ["Sc", 0.8465, 0.3904, 0.6324], ["O", 0.3522, 0.7564, 0.2635], ["Al", 0.3621, 0.8417, 0.1348], ["O", 0.1208, 0.6173, 0.6256], ["O", 0.4324, 0.4246, 0.8265], ["N", 0.4988, 0.6933, 0.4317], ["Sc", 0.8054, 0.3121, 0.9282], ["O", 0.5108, 0.8167, 0.1043], ["O", 0.1022, 0.3484, 0.1828], ["O", 0.2143, 0.1523, 0.2799], ["O", 0.71, 0.3599, 0.7493], ["Al", 0.265, 0.1255, 0.4429], ["Al", 0.5081, 0.0517, 0.5089], ["O", 0.1219, 0.22, 0.9556], ["O", 0.3775, 0.8176, 0.8145], ["O", 0.9788, 0.014, 0.8721], ["O", 0.5951, 0.6806, 0.6522], ["O", 0.1834, 0.3985, 0.751], ["Al", 0.8321, 0.3171, 0.3395], ["Sc", 0.6209, 0.0543, 0.0134], ["O", 0.7426, 0.8201, 0.5344], ["Al", 0.3825, 0.1368, 0.2035], ["Al", 0.0926, 0.2944, 0.8213], ["O", 0.8489, 0.8378, 0.7376], ["Al", 0.0949, 0.2588, 0.321], ["O", 0.6825, 0.1796, 0.909], ["Al", 0.7603, 0.1273, 0.4963], ["Sc", 0.842, 0.624, 0.9644], ["O", 0.829, 0.9928, 0.4381], ["O", 0.9277, 0.6034, 0.7993], ["Al", 0.2376, 0.7961, 0.8872], ["O", 0.2638, 0.416, 0.9877], ["Sc", 0.0062, 0.0233, 0.4277], ["O", 0.2201, 0.6186, 0.8523], ["O", 0.1171, 0.1822, 0.7142], ["O", 0.5961, 0.5458, 0.2206], ["Sc", 0.5947, 0.718, 0.2438], ["O", 0.1825, 0.3744, 0.4014], ["Sc", 0.3064, 0.8556, 0.4062], ["O", 0.8932, 0.2334, 0.0472], ["Al", 0.1964, 0.3018, 0.0695], ["N", 0.3186, 0.2488, 0.5441], ["Al", 0.3861, 0.8893, 0.6771], ["Al", 0.7867, 0.8392, 0.3754], ["O", 0.9191, 0.7925, 0.9849], ["O", 0.7419, 0.6918, 0.1133], ["O", 0.5204, 0.9129, 0.5928], ["N", 0.8995, 0.467, 0.3231], ["Al", 0.3761, 0.1822, 0.6797], ["Al", 0.3432, 0.3459, 0.4144], ["O", 0.6585, 0.8864, 0.295], ["O", 0.9695, 0.6788, 0.4416], ["O", 0.4338, 0.4689, 0.4184], ["O", 0.9853, 0.9783, 0.5999], ["O", 0.2191, 0.9788, 0.9251], ["Al", 0.2606, 0.6636, 0.5838], ["Sc", 0.5786, 0.5024, 0.9112], ["O", 0.1017, 0.5965, 0.2561], ["N", 0.1358, 0.9148, 0.3443], ["O", 0.693, 0.9019, 0.9733], ["Sc", 0.8059, 0.8547, 0.1039], ["Sc", 0.6566, 0.1921, 0.7382], ["O", 0.3116, 0.9871, 0.1646], ["Al", 0.8414, 0.5875, 0.4238], ["Al", 0.647, 0.0396, 0.2684], ["Al", 0.015, 0.4828, 0.2008], ["N", 0.9424, 0.1922, 0.3082], ["O", 0.5134, 0.3723, 0.0357], ["O", 0.9329, 0.5261, 0.0806], ["Sc", 0.5146, 0.5558, 0.554], ["O", 0.5221, 0.1555, 0.6286], ["O", 0.3293, 0.2169, 0.074], ["Al", 0.1673, 0.0109, 0.2193], ["Sc", 0.3199, 0.5831, 0.0492], ["O", 0.4687, 0.6258, 0.967], ["Al", 0.8307, 0.9319, 0.6102], ["Sc", 0.7617, 0.5041, 0.1765], ["O", 0.4815, 0.9915, 0.9283], ["O", 0.6277, 0.0978, 0.4155], ["O", 0.007, 0.4109, 0.5581], ["Sc", 0.0855, 0.5372, 0.4488], ["O", 0.0943, 0.7944, 0.8153], ["N", 0.3789, 0.0192, 0.4209], ["O", 0.7911, 0.2804, 0.4901], ["O", 0.2911, 0.8139, 0.5834], ["O", 0.937, 0.2995, 0.7922], ["O", 0.5337, 0.0913, 0.1758], ["O", 0.3372, 0.0313, 0.7112], ["O", 0.77, 0.0485, 0.1638], ["Al", 0.3015, 0.4985, 0.7817], ["Al", 0.5869, 0.7826, 0.5346], ["Al", 0.3759, 0.6093, 0.3394], ["Sc", 0.9583, 0.1064, 0.7206], ["O", 0.9015, 0.8484, 0.265], ["O", 0.746, 0.6836, 0.3519], ["O", 0.7039, 0.3397, 0.248], ["O", 0.36, 0.5646, 0.6491], ["N", 0.7793, 0.0871, 0.6528], ["O", 0.2667, 0.7638, 0.0378], ["O", 0.0498, 0.0459, 0.1175], ["Al", 0.0778, 0.6405, 0.7717], ["Al", 0.3502, 0.0455, 0.8713], ["O", 0.7854, 0.5456, 0.5661], ["O", 0.7359, 0.4629, 0.9946], ["Al", 0.9061, 0.1345, 0.1607], ["Sc", 0.52, 0.3908, 0.2132], ["Sc", 0.5478, 0.7956, 0.9332], ["Sc", 0.1457, 0.305, 0.5857], ["Sc", 0.0457, 0.7565, 0.3018], ["Sc", 0.7689, 0.6761, 0.704], ["O", 0.6876, 0.6553, 0.8622], ["O", 0.3648, 0.5227, 0.2056]]}, "structure_after_r2scan": {"lattice_angstrom": [[11.235, 0.165, 0.12], [0.165, 11.199, -0.129], [0.12, -0.129, 11.322]], "sites_fractional": [["O", 0.3709, 0.2042, 0.8396], ["Al", 0.9512, 0.8604, 0.8512], ["O", 0.4112, 0.2637, 0.2949], ["O", 0.2501, 0.6376, 0.4268], ["Al", 0.0901, 0.0642, 0.9667], ["O", 0.1097, 0.1609, 0.4725], ["Al", 0.3942, 0.3214, 0.9482], ["Sc", 0.8427, 0.3928, 0.6366], ["O", 0.3738, 0.75, 0.2565], ["Al", 0.365, 0.8392, 0.1301], ["O", 0.125, 0.6152, 0.6223], ["O", 0.4324, 0.4231, 0.8258], ["N", 0.4981, 0.6929, 0.4369], ["Sc", 0.805, 0.3093, 0.9361], ["O", 0.5154, 0.8249, 0.0967], ["O", 0.1002, 0.3433, 0.1857], ["O", 0.2156, 0.1501, 0.2815], ["O", 0.7006, 0.371, 0.7563], ["Al", 0.2651, 0.1228, 0.4423], ["Al", 0.5081, 0.051, 0.51], ["O", 0.1206, 0.2206, 0.9542], ["O", 0.3778, 0.8149, 0.8138], ["O", 0.9758, 0.0161, 0.8742], ["O", 0.5927, 0.6838, 0.6561], ["O", 0.1823, 0.3993, 0.7527], ["Al", 0.8299, 0.3207, 0.3422], ["Sc", 0.6196, 0.0532, 0.0094], ["O", 0.7445, 0.8174, 0.5339], ["Al", 0.3804, 0.1367, 0.1993], ["Al", 0.0908, 0.2962, 0.8225], ["O", 0.8474, 0.8428, 0.7369], ["Al", 0.0934, 0.2587, 0.3238], ["O", 0.6848, 0.1792, 0.9083], ["Al", 0.7583, 0.1319, 0.4965], ["Sc", 0.8417, 0.6212, 0.9646], ["O", 0.8289, 0.9901, 0.4416], ["O", 0.9282, 0.6038, 0.795], ["Al", 0.2367, 0.7955, 0.8879], ["O", 0.2612, 0.4164, 0.991], ["Sc", 0.007, 0.0223, 0.4287], ["O", 0.2206, 0.6191, 0.85], ["O", 0.1154, 0.1832, 0.7123], ["O", 0.5851, 0.5521, 0.2203], ["Sc", 0.5863, 0.7266, 0.2391], ["O", 0.1827, 0.3747, 0.4034], ["Sc", 0.3135, 0.8482, 0.4064], ["O", 0.8928, 0.2298, 0.0523], ["Al", 0.1954, 0.3005, 0.0683], ["N", 0.3185, 0.248, 0.543], ["Al", 0.3859, 0.8874, 0.6783], ["Al", 0.7863, 0.8362, 0.3737], ["O", 0.9197, 0.7894, 0.9835], ["O", 0.7383, 0.6938, 0.1123], ["O", 0.5218, 0.9146, 0.5956], ["N", 0.9027, 0.4668, 0.3264], ["Al", 0.3716, 0.1823, 0.6806], ["Al", 0.3452, 0.345, 0.4148], ["O", 0.6578, 0.8882, 0.2966], ["O", 0.9671, 0.6824, 0.4428], ["O", 0.4397, 0.4648, 0.4185], ["O", 0.9871, 0.9759, 0.5989], ["O", 0.2188, 0.9779, 0.9255], ["Al", 0.2646, 0.6622, 0.5797], ["Sc", 0.5821, 0.4981, 0.9072], ["O", 0.1038, 0.5929, 0.2532], ["N", 0.1407, 0.9115, 0.3419], ["O", 0.6978, 0.9003, 0.969], ["Sc", 0.8045, 0.8556, 0.104], ["Sc", 0.6504, 0.2, 0.7418], ["O", 0.3149, 0.986, 0.1615], ["Al", 0.8411, 0.5895, 0.4265], ["Al", 0.6449, 0.042, 0.2682], ["Al", 0.0141, 0.4813, 0.2012], ["N", 0.941, 0.1904, 0.3132], ["O", 0.5153, 0.3689, 0.0315], ["O", 0.9326, 0.5239, 0.0822], ["Sc", 0.5232, 0.554, 0.5535], ["O", 0.5207, 0.1566, 0.6305], ["O", 0.3298, 0.2142, 0.0708], ["Al", 0.1693, 0.0084, 0.218], ["Sc", 0.3204, 0.5807, 0.0544], ["O", 0.4696, 0.625, 0.9697], ["Al", 0.8309, 0.9339, 0.608], ["Sc", 0.759, 0.5148, 0.1833], ["O", 0.485, 0.9935, 0.9192], ["O", 0.6269, 0.1016, 0.4163], ["O", 0.0022, 0.4146, 0.5592], ["Sc", 0.0868, 0.5389, 0.4486], ["O", 0.0935, 0.7954, 0.8143], ["N", 0.3812, 0.013, 0.4227], ["O", 0.7841, 0.287, 0.4922], ["O", 0.2919, 0.8135, 0.5839], ["O", 0.9338, 0.3028, 0.7963], ["O", 0.5339, 0.0913, 0.1741], ["O", 0.3339, 0.0319, 0.7121], ["O", 0.7711, 0.0472, 0.1663], ["Al", 0.3032, 0.4974, 0.7775], ["Al", 0.5886, 0.7815, 0.5366], ["Al", 0.3863, 0.6021, 0.3378], ["Sc", 0.9585, 0.1057, 0.7216], ["O", 0.9019, 0.8444, 0.2628], ["O", 0.7461, 0.6792, 0.3458], ["O", 0.7039, 0.3467, 0.2509], ["O", 0.3629, 0.5599, 0.6446], ["N", 0.78, 0.0955, 0.6526], ["O", 0.2636, 0.7638, 0.0398], ["O", 0.0507, 0.0442, 0.1191], ["Al", 0.0795, 0.6403, 0.7696], ["Al", 0.3488, 0.0468, 0.8715], ["O", 0.7794, 0.5472, 0.5659], ["O", 0.7347, 0.4663, 0.9999], ["Al", 0.9059, 0.1323, 0.165], ["Sc", 0.5201, 0.3894, 0.21], ["Sc", 0.5523, 0.7925, 0.9268], ["Sc", 0.1434, 0.3076, 0.5868], ["Sc", 0.048, 0.7551, 0.3009], ["Sc", 0.769, 0.6803, 0.7053], ["O", 0.6881, 0.6561, 0.8625], ["O", 0.3612, 0.5121, 0.2074]]}, "run_times": ["r²SCAN and HSE06 on the channel in our DFT code, 2 runs (3 to 12 atoms): 22 to 28 s each on 16 vCPUs (AMD EPYC, Intel Xeon).", "melt and quench of the film with PET-MAD, 16 runs (145 atoms): 1,000 to 2,717 s each on 4 vCPUs (AMD EPYC, Intel Xeon).", "relaxation of the sheet on the film with PET-MAD and D3, 16 runs (181 atoms): 473 to 828 s each on 4 vCPUs (AMD EPYC).", "r²SCAN+rVV10 relaxation of the stack in our DFT code, 16 runs (181 atoms): 80 to 136 s each on 16 vCPUs (AMD EPYC, Intel Xeon).", "melt, quench and vibrations of the glass with PET-MAD, on its energy's gradient, 6 runs (119 atoms): 4,737 to 4,885 s each on 4 vCPUs (AMD EPYC).", "r²SCAN relaxation of the glass in our DFT code, 6 runs (119 atoms): 87 to 179 s each on 16 vCPUs (AMD EPYC, Intel Xeon).", "levels of the glass in our DFT code, once with HSE06 and twice with dielectric-dependent PBE0, 6 runs (119 atoms): 239 to 469 s each on 16 vCPUs (AMD EPYC)."]}